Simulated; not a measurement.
{"formula": "Mg4Co7P6", "space_group": "Im-3m", "property": "relaxed structure and formation energy", "method": {"name": "r²SCAN", "program": "dft", "known_error": "On compounds other than oxides and halides in our tests, it missed measured formation enthalpies by 0.06 eV per atom and volumes by 1.6% on average. Its competing phases and elements may have used any of our builds. Put on one zero, their energies agreed within 0.13 meV per atom in nine of ten, but about one magnetic run in fifty ended in another state."}, "notes": ["A learned potential took the relaxation's first steps, and DFT finished it. No distortion of lower symmetry was looked for, except any that an order of spins or orbitals brings, so the crystal may be unstable against one.", "The hull is built from a list of measured and predicted phases of these elements, in the same method. Most of those were relaxed by a learned potential and then loosely by DFT, which in a few left the potential's cell as it was.", "In our tests the cohesive energies of 22 transition metals missed by 0.4 eV per atom on average, and a compound carries its elements' errors in proportion.", "The states at the Fermi level are averaged over about 0.1 eV.", "A label such as Co1 counts that element's sites, in the structure's order.", "The formation energy is relative to hcp Mg, ferromagnetic fcc Co (lower in r²SCAN than its usual form) and black P (measured enthalpies usually start from red P or else from white P, which lies higher).", "Our list of phases has no other structure of this formula, so none was compared.", "r²SCAN puts the magnetic metals Cr, Fe and Co too low in energy beside many of their compounds, so one that has been made can seem unstable, most of all where that element is among its competing phases. In our tests, the formation energies of CoSb, Co₂P, Zr₂Co, HfCo₂, FeGe, FeSi and Cr₃Si lay about 0.1 to 0.2 eV per atom above measured ones, but those of Pt's alloys with Cr or Fe (CrPt₃, FePt, FePt₃ and Fe₃Pt) lay about as far below."], "structure": {"cell": {"a": 7.424}, "sites": [["Mg", "8c", 0.25, 0.25, 0.25], ["Co", "2a", 0, 0, 0], ["Co", "12d", 0.25, 0, 0.5], ["P", "12e", 0.3232, 0, 0]], "relaxed_in": "r²SCAN", "before_relaxation": {"source": "a guess, made by putting other elements into another crystal's structure, and relaxing or resizing it with learned potentials", "space_group": "Im-3m", "cell": {"a": 7.417}, "sites": [["Mg", "8c", 0.25, 0.25, 0.25], ["Co", "2a", 0, 0, 0], ["Co", "12d", 0.25, 0, 0.5], ["P", "12e", 0.3257, 0, 0]]}}, "values": {"formation_energy_eV_per_atom": -0.542, "energy_above_hull_meV_per_atom": 69, "cohesive_energy_eV_per_atom": 4.09, "band_gap_eV": 0.0, "states_at_fermi_level_per_eV_per_atom": 0.32, "unenhanced_sommerfeld_coefficient_mJ_per_K2_per_mol_of_atoms": 0.77, "density_g_per_cm3": 5.64, "volume_Å3_per_atom": 12.04, "magnetic_order": "none", "dimensions_of_bonding": 3, "is_polar": false, "nearest_neighbours_Å": {"Co–P": 2.27, "Mg–Co": 2.62}, "neighbours": {"Mg": "6 Co at 2.62 Å and 6 P at 2.68 Å [MgP₆ octahedron, angles 79 to 101°]", "Co1": "6 P at 2.40 Å [CoP₆ octahedron]", "Co2": "4 P at 2.27 Å, 4 Co at 2.62 Å and 4 Mg at 2.62 Å", "P": "5 Co (4 at 2.27 and 1 at 2.40 Å) and 4 Mg at 2.68 Å"}, "shortest_distances_of_other_pairs_Å": {"Mg–Mg": 3.71}, "lowest_mixture_of_other_formulas": [{"formula": "Mg2Co12P7", "space_group": "P-6", "share_of_atoms": 0.686, "formation_energy_eV_per_atom": -0.528, "structure_is_from": "the Materials Project"}, {"formula": "Mg3P2", "space_group": "Ia-3", "share_of_atoms": 0.278, "formation_energy_eV_per_atom": -0.824, "structure_is_from": "the Materials Project"}, {"formula": "MgCo6P4", "space_group": "P-6m2", "share_of_atoms": 0.036, "formation_energy_eV_per_atom": -0.538, "structure_is_from": "the Materials Project"}], "energy_above_that_mixture_meV_per_atom": 69}, "notes_on_the_results": {"notes": ["Through its 6 P, Mg shares faces with 2 Co, edges with 6 Mg and 6 Co, and corners with 6 Mg (Mg–P–Mg 157°) and 12 Co. Through its 6 P, Co1 shares faces with 8 Mg, and corners with 24 Co (Co–P–Co 125°). Through its 4 P, Co2 shares edges with 4 Mg and 6 Co, and corners with 8 Mg and 4 Co (Co–P–Co 125°).", "The relaxed crystal is itself among the listed phases, one built by analogy with a form of Mg₄Rh₇P₆.", "No lower state came from starting with parallel or opposed spins."]}, "run_times": {"relaxation_and_ground_state": ["The learned potential PET-OMat, first guess at the structure, which DFT may not use (17 atoms): 13 s on 4 vCPUs (AMD EPYC).", "r²SCAN single point, 7 runs (17 atoms): from 9 s (6×6×6 k-mesh, light settings) to 27 s (6×6×6 k-mesh, spin-polarised, light settings) on 4 vCPUs, summing to 1.7 min.", "r²SCAN single point, 6 runs (spin-polarised, light settings): from 8 s to 43 s (both of those: 34 atoms, 108 k-points) on 16 vCPUs, summing to 1.9 min.", "r²SCAN relaxation (17 atoms, 6×6×6 k-mesh, 5 steps): 8 s on 16 vCPUs (AMD EPYC).", "r²SCAN single point with band energies (17 atoms, 6×6×6 k-mesh, bands at 50 k-points): 16 s on 4 vCPUs (Intel Xeon).", "Together these used 41 vCPU-minutes."]}}